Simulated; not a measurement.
{"formula": "Sc2Co2Ge", "space_group": "C2/c", "property": "magnetic ordering temperature, exchange couplings and magnons", "method": {"name": "r²SCAN linear response, with a classical Monte Carlo", "program": "The DFT code and UppASD 6.0.2"}, "notes": ["The spins are turned slightly, with all the electrons free to relax, and the energy is mapped on E = −Σ J e·e over pairs of unit vectors, so a positive J favours parallel spins.", "The Curie–Weiss temperature is much rougher than an ordering temperature, and can have the wrong sign where couplings compete.", "A coupling's neighbours are the number of such pairs that an atom of its first site has, on average.", "The remaining notes are on the crystal's structure and ground state.", "r²SCAN puts the magnetic metals Cr, Fe and Co too low in energy beside many of their compounds, so one that has been made can seem unstable, most of all where that element is among its competing phases.", "r²SCAN can give a metal moments that are too large, or that the real one lacks, and can choose the wrong order."], "caution": "Some of these results are doubtful; see the notes after them.", "values": {"neel_temperature_K": 256, "mean_field_temperature_K": 567, "curie_weiss_temperature_K": 258, "model_keeps_the_order": true, "magnon_bandwidth_meV": 1050, "fastest_magnon_speed_km_per_s": 100, "mean_spins_with_what_they_induce_μB": {"Co": 0.5}, "chief_couplings": [{"pair": "Co–Co", "distance_Å": 2.22, "neighbours": 1, "spins": "parallel", "J_meV": 97.9}, {"pair": "Co–Co", "distance_Å": 2.86, "neighbours": 1, "spins": "parallel", "J_meV": 6.0}, {"pair": "Co–Co", "distance_Å": 3.87, "neighbours": 1, "spins": "opposed", "J_meV": -13.1}, {"pair": "Co–Co", "distance_Å": 3.91, "neighbours": 2, "spins": "opposed", "J_meV": -10.0}, {"pair": "Co–Co", "distance_Å": 4.43, "neighbours": 2, "spins": "opposed", "J_meV": 2.1}, {"pair": "Co–Co", "distance_Å": 4.43, "neighbours": 1, "spins": "parallel", "J_meV": 0.3}, {"pair": "Co–Co", "distance_Å": 5.07, "neighbours": 8, "spins": "25% opposed", "J_meV": {"from": -1.9, "to": 2.5}}]}, "structure": {"cell": {"a": 8.787, "b": 5.069, "c": 7.259, "beta": 104.4}, "sites": [["Sc", "8f", 0.1482, 0.1505, 0.1474], ["Co", "8f", 0.1402, 0.3564, 0.5018], ["Ge", "4e", 0, 0.6492, 0.25]], "relaxed_in": "r²SCAN", "starting_structure": "a calculated one from the Alexandria database"}, "ground_state": {"method": "r²SCAN", "program": "dft", "energy_above_hull_meV_per_atom": 103, "magnetic_order": "antiferromagnetic"}, "notes_on_the_results": {"notes": ["In this calculation it is a metal. The moment on Sc (0.19 μB) counts as induced, and not as a spin. Induced moments are by Hirshfeld's partitioning.", "All of one atom's couplings add up to: Co +147 meV. In such a sum each counts as positive where it favours this order. The model fades them out between 12 and 24 Å, and each sum is of the faded ones, though the chief couplings are given whole. In the model, parallel spins lie 40 meV per spin above this order, with the structure held.", "In the model this order is stable against every small turn, so no spiral, canting or other order lies lower.", "Moments this small change their size as they turn, which the model leaves out, so the temperatures may be wrong by a factor of two or more.", "The magnons are from linear spin-wave theory without anisotropy. The long waves' speed in the slowest direction couldn't be settled. The higher magnons would be broadened by the electrons' spin flips. The model holds these small moments at a fixed size, so its magnons may be far off.", "The response is on a k-mesh of 588 points, with a smearing of 0.1 eV.", "A metal's distant couplings converge slowly. In our test on 142 metals of up to 16 atoms, by the force theorem, a k-mesh 1.5 times as fine, with the couplings faded out by 36 Å, changed the mean-field temperature by a median 1%. It changed those stiffnesses and magnon speeds that we would give as values by a median 3%, and one in ten by over 14%, and it reversed the order's stability against small turns in 9 of the metals."]}, "run_times": {"this_property": ["r²SCAN single point (10 atoms, 108 k-points, spin-polarised, light settings): 8 s on 16 vCPUs (AMD EPYC).", "r²SCAN single point with exchange couplings (10 atoms, 588 k-points, spin-polarised): 8.5 min on 16 vCPUs (Intel Xeon).", "UppASD, classical Heisenberg Monte Carlo temperature scan with the model's ground state and spin waves (4 spins and 2,920 couplings per cell, supercells of some thousands of spins): 4.9 min on 4 vCPUs (Intel Xeon).", "Together these used 2.6 vCPU-hours."]}}